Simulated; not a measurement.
{"formula": "Mg5Au", "space_group": "Cmcm", "property": "Mössbauer parameters", "of": {"nucleus": "197Au"}, "method": {"name": "r²SCAN", "program": "dft", "known_error": "Those of linear gold(I) were 11 to 38% too small, and those of square-planar gold(III) up to 1.9 mm/s off, most of all where the measured one is near zero."}, "notes": ["Spin–orbit coupling is left out, which can move the gradients at and beside Au. In our tests it moved some heavy elements' by next to nothing, and Bi's in Bi₂Se₃ by over half.", "The line was fitted to shifts from −1.47 to +2.45 mm/s, so one outside that range may be further off."], "caution": "The crystal's structure or ground state is in some doubt; see the notes after the results.", "values": {"sites": {"Au": {"isomer_shift_mm_per_s": null, "quadrupole_splitting_mm_per_s": 1.73, "Vzz_1e21_V_per_m2": 16.2, "asymmetry": 0.2, "Vzz_axis": "along a"}}}, "structure": {"cell": {"a": 3.386, "b": 17.095, "c": 8.802}, "sites": [["Mg", "4a", 0, 0, 0], ["Mg", "4c", 0, 0.3846, 0.25], ["Mg", "4c", 0, 0.5775, 0.25], ["Mg", "8f", 0, 0.1809, 0.0424], ["Au", "4c", 0, 0.7532, 0.25]], "relaxed_in": "r²SCAN", "starting_structure": "a calculated one from the Alexandria database"}, "ground_state": {"method": "r²SCAN", "program": "dft", "energy_above_hull_meV_per_atom": 62, "magnetic_order": "none"}, "notes_on_the_results": {"notes": ["The parameters are for atoms at rest. Velocities are for the γ ray of 77.3 keV. The splitting has the sign of eQVzz, for the ground level's tabulated quadrupole moment Q of +547 mb (Stone, IAEA, INDC(NDS)-0833, 2021).", "At Au the isomer shift comes out as +5.34 mm/s.", "At Au, a coarser mesh of k-points changes the quadrupole splitting by 0.14 mm/s.", "By Löwdin's projections in the DFT code, Au's d orbitals hold 9.84 electrons, and dxy + dx²−y² − (dxz + dyz)/2 − dz² is −0.02, with z along the axis of Vzz. These counts move charge from anions to cations, so they compare only between sites with like neighbours, and to about 0.03 electron. A positive imbalance makes Vzz more positive, but uneven p orbitals, which aren't counted, often outweigh it.", "The isomer shift is against a source in Pt, from the density at the nucleus by a straight line that is fitted to the measured shifts of 12 sites. It misses those by nearly a fifth of their range, so the shift isn't given as a value.", "The remaining notes are on the crystal's structure and ground state.", "The crystal's relaxation began in space group P2_1/m with 12 atoms in the primitive cell, and ended within 0.03 Å of the higher symmetry of space group Cmcm.", "Learned potentials relaxed some other structures of this formula and put them higher, and DFT didn't calculate them, so one may still be lower."]}, "run_times": {"this_property": ["r²SCAN single point with electric field gradients (12 atoms, 768 k-points): 1.7 min on 4 vCPUs (Intel Xeon).", "r²SCAN single point with electric field gradients on a coarser k-mesh as a check (12 atoms, 360 k-points): 87 s on 4 vCPUs (Intel Xeon).", "r²SCAN single point (12 atoms, 360 k-points): 18 s on 16 vCPUs (AMD EPYC).", "Together these used 17 vCPU-minutes."]}}